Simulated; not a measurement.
{"formula": "SrNiTiS3", "space_group": "P2_1/m", "property": "magnetic ground state among collinear orders", "method": {"name": "r²SCAN", "program": "dft", "known_error": "On insulators without a U in our tests, it told rightly whether a magnet has a net moment or is an antiferromagnet in 124 of 135, missed measured ordered moments by 0.4 μB on average, and gave an order to 9 of 22 that really have none. Its competing phases and elements may have used any of our builds. Put on one zero, their energies agreed within 0.13 meV per atom in nine of ten, but about one magnetic run in fifty ended in another state."}, "notes": ["The moments are spins alone, and a site's is that within a sphere whose radius is about 0.4 of its atom's shortest bond.", "A label such as S3 counts that element's sites, in the structure's order.", "r²SCAN's large moments can open a gap in a chalcogenide or pnictide of Fe, Co or Ni that is really a metal, as FeSe is, though a real gap may also be over twice as wide."], "caution": "Some of these results are doubtful; see the notes after them.", "structure": {"cell": {"a": 7.673, "b": 3.665, "c": 8.507, "beta": 108.41}, "sites": [["Sr", "2e", 0.2194, 0.25, 0.2523], ["Ni", "2e", 0.0941, 0.25, 0.6012], ["Ti", "2e", 0.6943, 0.25, 0.1725], ["S", "2e", 0.1047, 0.25, 0.8645], ["S", "2e", 0.5429, 0.25, 0.8551], ["S", "2e", 0.7714, 0.25, 0.4632]], "relaxed_in": "r²SCAN", "starting_structure": "a calculated one from the Alexandria database"}, "values": {"magnetic_order": "antiferromagnetic", "kind_of_order_is_decided_in_this_method": true, "net_moment_μB_per_formula_unit": 0.0, "site_moments_μB": {"Ni": [0.38, -0.38], "Ti": [0.3, -0.3], "S3": [0.06, -0.06]}, "list_of_orders": [{"order": "the ground state's order (spins opposed in all of the Ni–Ti pairs at 2.78 Å, all of the Ti–Ti pairs at 3.92 Å and all of the Ni–Ti pairs at 6.52 Å)", "energy_meV_per_magnetic_atom": -1.5}, {"order": "spins opposed in all of the Ni–Ti pairs at 2.78 Å, none of the Ti–Ti pairs at 3.92 Å and none of the Ni–Ti pairs at 6.52 Å", "energy_meV_per_magnetic_atom": -0.3}, {"order": "Ni opposed to Ti (spins opposed in all of the Ni–Ti pairs at 2.78 Å, none of the Ti–Ti pairs at 3.92 Å and all of the Ni–Ti pairs at 6.52 Å)", "energy_meV_per_magnetic_atom": 0}]}, "ground_state": {"method": "r²SCAN", "program": "dft", "energy_above_hull_meV_per_atom": 22}, "notes_on_the_results": {"notes": ["By their coarse meshes of k-points, the list's energies can be several meV off.", "Spins are parallel out to 2.61 Å, and opposed in all of the Ni–Ti pairs at 2.78 Å and in none of the Ni–Ni pairs at 3.66 Å. DFT often gives a metal weak moments that the real one lacks, so this one's may not be real.", "This is the lowest state found from 26 collinear starts. The list's distances and energies, per Ni or Ti atom, are from rougher runs with fewer k-points, on the structure relaxed from parallel spins. With the full k-points, and relaxed only where that promised a gain, this state lies 1.5 meV per Ni or Ti atom below the state that parallel spins led to. Relaxing this order promised next to no gain, so its structure is the one to which the parallel start relaxed. Some spins of a parallel start turned over by themselves, so there is no relaxed parallel state to compare with. The list leaves out further states, from +0.3 up."]}}